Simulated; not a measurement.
{"formula": "La5In4Sn", "space_group": "P4/mmm", "property": "electric field gradients and quadrupole couplings", "method": {"name": "r²SCAN", "program": "dft", "known_error": "In our tests on 74 crystals, 83 quadrupole couplings of various elements lay typically 10% from the measured ones, and within 25% four times in five, though small ones can be far off."}, "notes": ["The gradients are for atoms at rest. Vzz is the tensor's principal value of largest size. A coupling is the size of eQVzz/h, for the isotope's tabulated quadrupole moment Q (Stone, IAEA, INDC(NDS)-0833, 2021). A site's number counts its element's sites in the structure's order.", "Spin–orbit coupling is left out, which can move the gradients at and beside In and Sn. In our tests it moved some heavy elements' by next to nothing, and Bi's in Bi₂Se₃ by over half.", "At La1, La2, La3 and Sn, a coarser mesh of k-points may change the gradient by up to a quarter, or by 0.04 × 10²¹ V/m² where it is small."], "values": {"sites": {"La1": {"Vzz_1e21_V_per_m2": 2.66, "asymmetry": 0.0, "isotope": "139La", "quadrupole_coupling_size_MHz": 13.3, "highest_NQR_line_MHz": 2.84}, "La2": {"Vzz_1e21_V_per_m2": 3.06, "asymmetry": 0.0, "isotope": "139La", "quadrupole_coupling_size_MHz": 15.3, "highest_NQR_line_MHz": 3.27}, "La3": {"Vzz_1e21_V_per_m2": 6.51, "asymmetry": 0.0, "isotope": "139La", "quadrupole_coupling_size_MHz": 32.4, "highest_NQR_line_MHz": 6.95}, "In1": {"Vzz_1e21_V_per_m2": 1.75, "asymmetry": 0.0, "Vzz_axis": "along c (towards a neighbouring In)", "isotope": "115In", "quadrupole_coupling_size_MHz": 32.7, "highest_NQR_line_MHz": 5.46}, "In2": {"Vzz_1e21_V_per_m2": 3.95, "asymmetry": 0.0, "Vzz_axis": "along c (along its bonds to In and Sn)", "isotope": "115In", "quadrupole_coupling_size_MHz": 73.8, "highest_NQR_line_MHz": 12.3}, "Sn": {"Vzz_1e21_V_per_m2": 13.7, "asymmetry": 0.0}}}, "structure": {"cell": {"a": 4.062, "c": 18.771}, "sites": [["La", "1a", 0, 0, 0], ["La", "2g", 0, 0, 0.2029], ["La", "2g", 0, 0, 0.4072], ["In", "2h", 0.5, 0.5, 0.1015], ["In", "2h", 0.5, 0.5, 0.3021], ["Sn", "1d", 0.5, 0.5, 0.5]], "relaxed_in": "r²SCAN", "starting_structure": "a calculated one from the Alexandria database"}, "ground_state": {"method": "r²SCAN", "program": "dft", "energy_above_hull_meV_per_atom": 63, "magnetic_order": "none"}, "notes_on_the_results": {"notes": ["By Löwdin's projections, In1's p orbital along the axis of Vzz holds 0.70 electrons, and the two across it 0.73 each on average; In2's p orbital along the axis of Vzz holds 0.67 electrons, and the two across it 0.73 each on average. These counts move charge from anions to cations, so they compare only between sites with like neighbours, and to about 0.03 electron. In our tests an imbalance of under 0.2 electron followed the gradient poorly."]}, "run_times": {"this_property": ["r²SCAN single point with electric field gradients, 2 runs (10 atoms): 10 s (1,176 k-points) and 13 s (676 k-points) on 16 vCPUs (AMD EPYC).", "r²SCAN single point (10 atoms, 288 k-points): 27 s on 4 vCPUs (AMD EPYC).", "Together these used 7.9 vCPU-minutes."]}}